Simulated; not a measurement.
{"formula": "HoMnO3", "space_group": "Pnma", "property": "lattice thermal conductivity", "of": {"temperature_K": 600}, "method": {"name": "the phonons' Boltzmann equation with three-phonon, four-phonon and isotope scattering but none by spins, and wave-like tunnelling between branches, on forces from r²SCAN+U", "program": "Our DFT code, phono3py 4.13 and FourPhonon 1.3, with our own scripts for the force constants", "known_error": "In our test of r²SCAN near 300 K on 7 crystals with such strongly damped phonons, it was typically a factor of 1.4 from the measured value, and mostly too low. None of those was a metal or a magnet, or held hydrogen."}, "notes": ["The crystal is taken as perfectly ordered, and any mixing of its elements on one kind of site, as in a solid solution, would usually lower the conductivity, and greatly if their masses differ widely.", "The conductivity is a mean over directions, for the perfect lattice as it is at 0 K, whether or not that survives to this temperature.", "The force constants were fitted to the forces in 70 randomly displaced supercells, with Born charges found by perturbation theory in our DFT code with PBEsol+U, on the crystal as relaxed in that, with a U of 3.9 eV on Mn.", "The forces are those of the ferromagnetic state that was calculated, at 0 K. Heat that the spins carry is left out, and so is their scattering of phonons. That scattering would lower the lattice's part, above all where the spins are disordered. In our test at 300 K, MnF₂, MnO and MnTe, and NiO and Fe₂O₃ with a U, came out at 0.7 to 1.4 times their measured conductivities, but Cr₂O₃ at 3.4 times.", "The strongest bonds set the cubic forces' share, which says little of a loosely held atom.", "The carriers' medians are weighted by the heat that each mode carries, and that of the free path needn't be the product of the other two. These medians follow whichever modes still carry the heat, so more scattering can raise them.", "Branches are counted from the lowest at each wavevector.", "The phonons' mesh has 315 wavevectors, and a listed mode's share of the heat is that of all its equivalent wavevectors together. The modes nearest Γ also stand for the longer waves that the mesh misses, so their shares, and those of the lowest frequencies, depend on the mesh.", "Tunnelling between branches is in the conductivity, and is left out of the shares of the heat and of the medians.", "The 4f levels of Ho, which scatter phonons and hold heat in a real crystal, are left out.", "The heat capacity and the diffusivity too are the vibrations' alone.", "Wavevectors q are in the reciprocal axes of the conventional cell.", "Our tests of these vibrations against measurement had no crystal with a partly filled 4f shell in the core.", "The remaining notes are on the crystal's structure and ground state.", "A real form can lie above another if it is made at high pressure or temperature. DFT can also misrank two forms, as r²SCAN puts rutile above anatase, and hcp Co above bcc.", "Ho is calculated as trivalent, with its 4f electrons held in the core, so their moment and levels are left out. Its PAW file is pslibrary's, regenerated with an added f projector that was set by agreement with VASP.", "In our tests on oxides, the gap in r²SCAN with a U missed measured ones by 0.5 eV on average, and was about as often too wide as too narrow.", "r²SCAN+U can choose the wrong magnetic order, or give one to a crystal that really has none."], "caution": "Some of these results are doubtful; see the notes after them.", "structure": {"cell": {"a": 5.815, "b": 7.357, "c": 5.244}, "sites": [["Ho", "4c", 0.0848, 0.25, 0.4811], ["Mn", "4a", 0, 0, 0], ["O", "4c", 0.4588, 0.25, 0.6182], ["O", "8d", 0.1725, 0.5558, 0.7001]], "relaxed_in": "r²SCAN+U (U = 1.7 eV on Mn)", "starting_structure": "a calculated one from the Materials Project"}, "values": {"conductivity_W_per_m_K": 2.9, "conductivity_by_axis_W_per_m_K": {"a": 2.5, "b": 3.3, "c": 2.8}, "isotopically_pure_conductivity_W_per_m_K": 2.9, "conductivity_in_100_nm_grains_W_per_m_K": 2.5, "conductivity_by_axis_within_one_100_nm_grain_W_per_m_K": {"a": 2.1, "b": 2.9, "c": 2.4}, "frequency_below_which_heat_is_carried_in_100_nm_grains_cm-1": {"50%": 77, "90%": 451}, "percent_of_heat_by_the_lowest_three_branches_in_100_nm_grains": 55, "lattice_thermal_diffusivity_mm2_per_s": 0.83, "isochoric_heat_capacity_MJ_per_m3_K": 3.46, "heat_carriers": {"median_free_path_nm": 12, "median_speed_km_per_s": 2.7, "median_lifetime_ps": 3.9, "percent_of_heat_capacity_that_carries_half_the_heat": 0.78}, "frequency_below_which_heat_is_carried_cm-1": {"50%": 67, "90%": 418}, "percent_of_heat_by_frequency_cm-1": {"0 to 100": 66, "100 to 200": 10, "200 to 300": 7, "300 to 400": 5, "400 to 500": 6, "500 to 600": 4, "over 600": 2}, "percent_of_heat_by_branch": {"1": 20, "2": 21, "3": 22, "4": 3, "5": 1, "6": 1, "7 to 60": 33}, "modes_that_carry_the_most_heat": [{"branch": 3, "at": "q = (0, 0, 1/9)", "equivalent_wavevectors": 2, "frequency_cm-1": 42, "speed_km_per_s": 5.7, "lifetime_ps": 20, "percent_of_heat": 5.2}, {"branch": 1, "at": "q = (1/7, 0, 1/9)", "equivalent_wavevectors": 4, "frequency_cm-1": 33, "speed_km_per_s": 2.9, "lifetime_ps": 26, "percent_of_heat": 3.6}, {"branch": 3, "at": "q = (1/7, 0, 0)", "equivalent_wavevectors": 2, "frequency_cm-1": 45, "speed_km_per_s": 5.3, "lifetime_ps": 12, "percent_of_heat": 3.3}, {"branch": 3, "at": "q = (0, 1/5, 0)", "equivalent_wavevectors": 2, "frequency_cm-1": 53, "speed_km_per_s": 5.4, "lifetime_ps": 8.1, "percent_of_heat": 2.6}, {"branch": 2, "at": "q = (1/7, 1/5, 1/9)", "equivalent_wavevectors": 8, "frequency_cm-1": 45, "speed_km_per_s": 2.9, "lifetime_ps": 9.8, "percent_of_heat": 2.5}, {"branch": 3, "at": "q = (1/7, 1/5, 0)", "equivalent_wavevectors": 4, "frequency_cm-1": 73, "speed_km_per_s": 5.2, "lifetime_ps": 5.3, "percent_of_heat": 2.5}, {"branch": 3, "at": "q = (1/7, 0, 1/9)", "equivalent_wavevectors": 4, "frequency_cm-1": 61, "speed_km_per_s": 5.2, "lifetime_ps": 5.4, "percent_of_heat": 2.3}, {"branch": 3, "at": "q = (0, 1/5, 1/9)", "equivalent_wavevectors": 4, "frequency_cm-1": 67, "speed_km_per_s": 5.2, "lifetime_ps": 4.9, "percent_of_heat": 2.3}], "heat_capacity_weighted_anharmonic_linewidth_percent_of_frequency": 4.3, "cubic_forces_at_classical_thermal_displacements_percent_of_harmonic": 21, "four_phonon_percent_of_heat_carrying_phonons_scattering": 14, "tunnelling_percent_of_conductivity": 22}, "ground_state": {"method": "r²SCAN+U", "program": "our DFT code", "energy_above_hull_meV_per_atom": 13, "magnetic_order_without_4f_moments": "ferromagnetic"}, "notes_on_the_results": {"notes": ["The conductivity would be 13% higher without four-phonon scattering, and unchanged in the relaxation-time approximation.", "Our own correction for the longest sound waves, which phono3py's mesh samples poorly, gives 12% of the conductivity.", "The grains' walls are taken to scatter every phonon. The conductivity in grains includes 0.64 W/(m K) of tunnelling, which was calculated again with the walls' scattering added to the modes' widths. The values by axis within one grain include tunnelling.", "Tunnelling isn't calculated again for the mean values without four-phonon scattering and with one isotope of each element, but is held at 0.64 W/(m K).", "By the fitted force constants, the lowest optical mode at Γ is 81 cm⁻¹, moving the atoms mostly along b, with 84% of its kinetic energy on Ho and 11% on Mn; and the lowest mode of the waves that double the cell, at q = (0, 1/2, 0), is 70 cm⁻¹, moving the atoms mostly along c, with 73% of its kinetic energy on Ho, 15% on Mn and 13% on O. A mode can be low because its atoms are heavy, so these shares needn't show which atom is held most loosely.", "At 600 K its phonons are strongly damped. Heat then also shifts their frequencies, which is left out, and can change the value by a third or more.", "A separate calculation of its harmonic spectrum, by frozen waves, found no imaginary mode at its own wavevectors.", "The remaining notes are on the crystal's structure and ground state.", "The crystal lies 13 meV per atom above another structure of this formula, a measured one (COD 4002323) in space group P6_3cm.", "The gap depends on the magnetic order: on the k-points of the final runs in r²SCAN+U, an order with opposed spins at +4.0 meV per Mn has a gap about 0.8 eV wider than the given order's."]}, "run_times": {"this_property": ["Drawing of randomly displaced supercells: 2 s on 4 vCPUs (AMD EPYC).", "Our DFT code, r²SCAN+U single point, 74 runs (spin-polarised): from 29 s (60 atoms, 12 k-points) to 2.5 min (100 atoms, 18 k-points) on 16 vCPUs, summing to 72 min.", "Our DFT code, PBEsol+U single point, 5 runs (20 atoms, spin-polarised): from 11 s (24 k-points, light settings) to 57 s (180 k-points) on 4 vCPUs (AMD EPYC), summing to 2.1 min.", "Our DFT code, PBEsol+U single point (20 atoms, 192 k-points, spin-polarised): 19 s on 16 vCPUs (AMD EPYC).", "Our DFT code, PBEsol+U search for the lowest filling of the orbitals, 2 runs (20 atoms, 18 k-points, spin-polarised, light settings): 9 to 13 s each on 4 vCPUs (AMD EPYC).", "Our DFT code, PBEsol+U relaxation (20 atoms, 90 k-points, spin-polarised, 5 steps): 48 s on 16 vCPUs (AMD EPYC).", "Our DFT code, PBEsol+U single point with band energies, 3 runs (20 atoms, 180 k-points, spin-polarised): from 16 s (bands at 24 k-points) to 29 s (bands at 127 k-points) on 16 vCPUs (AMD EPYC), summing to 61 s.", "Our DFT code, PBEsol+U DFPT permittivity and Born charges with their ground state (20 atoms, 180 k-points, 720-point k-mesh for the field's response in a reduced basis, spin-polarised): 10 min on 16 vCPUs (AMD EPYC).", "phono3py and FourPhonon, phonon Boltzmann transport with three-phonon scattering and randomly sampled four-phonon processes, after a fit of force constants to given forces (20 atoms, 315 three-phonon q-points): 5.6 min on 16 vCPUs (Intel Xeon).", "Together these used 24 vCPU-hours."]}}